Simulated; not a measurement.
{"formula": "Ba2Ge2Bi", "space_group": "Cmmm", "property": "plasma frequency and Fermi velocity", "method": {"name": "r²SCAN+rVV10", "program": "The DFT code and BoltzTraP2 26.3.1", "known_error": "In our tests on 28 metals, its plasma frequencies missed the measured ones by 13% in the median and were mostly too high, most of all in the magnets Fe and FeSn, at 1.7 and 2.6 times the measured."}, "notes": ["BoltzTraP2 interpolated the bands from 572 irreducible k-points. The sums over the Fermi surface are at 300 K, without spin–orbit coupling. The plasma frequency is Drude's, unscreened. All electrons are taken to have one mean free path λ, which isn't calculated. Correlations that make electrons heavier are left out."], "values": {"plasma_frequency_eV": 3.12, "rms_fermi_velocity_1e5_m_per_s": 5.22, "resistivity_times_mean_free_path_1e-16_ohm_m2": 30.0, "lowest_plasma_frequency_eV": 2.86, "highest_plasma_frequency_eV": 3.28, "resistivity_times_mean_free_path_along_best_axis_1e-16_ohm_m2": 23.4, "resistivity_times_mean_free_path_along_worst_axis_1e-16_ohm_m2": 43.0}, "structure": {"cell": {"a": 4.404, "b": 15.003, "c": 4.78}, "sites": [["Ba", "4i", 0, 0.1234, 0], ["Ge", "4j", 0, 0.2957, 0.5], ["Bi", "2c", 0.5, 0, 0.5]], "relaxed_in": "r²SCAN+rVV10", "starting_structure": "a calculated one from the Alexandria database"}, "ground_state": {"method": "r²SCAN+rVV10", "program": "dft", "energy_above_hull_meV_per_atom": 44, "magnetic_order": "none"}, "notes_on_the_results": {"notes": ["The plasma frequency is 3.28 eV along a, 3.20 along c and 2.86 along b, with a root mean square of 3.12. On their own k-mesh, these sums have 0.43 states per eV and atom at the Fermi level.", "The resistivity times λ is 23.4 × 10⁻¹⁶ Ω m² along a, 29.3 along c and 43.0 along b, with a harmonic mean of 30.0."]}, "run_times": {"this_property": ["r²SCAN+rVV10 single point with band energies (5 atoms, 270 k-points, bands at 96 k-points): 12 s on 4 vCPUs (AMD EPYC).", "r²SCAN+rVV10 single point with band energies, 4 runs (5 atoms, 270 k-points): from 7 s (bands at 240 k-points) to 10 s (bands at 572 k-points) on 16 vCPUs (AMD EPYC), summing to 35 s.", "BoltzTraP2, band interpolation and Boltzmann transport, 3 runs (5 atoms, 4 bands): from 6 s (572 irreducible k-points) to 8 s (240 irreducible k-points) on 4 vCPUs (AMD EPYC), summing to 21 s.", "Together these used 12 vCPU-minutes."]}}